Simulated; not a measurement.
{"formula": "MgCdO2", "space_group": "R-3m", "property": "Seebeck coefficient against doping and temperature", "of": {"carriers": "holes"}, "method": {"name": "Boltzmann equation at a constant relaxation time, on r²SCAN's bands with spin–orbit coupling", "program": "The DFT code and BoltzTraP2 26.3.1", "known_error": "In our only tests with gaps over 1 eV in r²SCAN, on three oxides and TiCoSb, whose gaps reach 2.2 eV, it fell short of all 14 measured coefficients, typically by a third."}, "notes": ["BoltzTraP2 interpolated the bands from 574 k-points that symmetry leaves distinct, and misses further points near the edges by about 2 meV.", "Each mass is that of one parabolic band with as many holes and the same conductivity or Seebeck coefficient.", "The values without an axis are for grains of all orientations side by side.", "While one sign of carrier conducts, the coefficient depends on how the relaxation time changes with energy, and not on its length. The second set of values has scattering in proportion to the density of states, which in doped crystals missed measurements by more, nearly always falling short, and sometimes had the wrong sign.", "Doping only moves the Fermi level in the static crystal's bands, which is crude at 10²¹ per cm³. Phonon drag and polarons are left out, and whether the crystal can be so doped or so heated isn't calculated.", "The remaining notes are on the crystal's structure and ground state.", "The gap of an oxide of Zn, Cd, In or tetravalent Sn in r²SCAN is often half the real one."], "caution": "Some of these results are doubtful; see the notes after them.", "values": {"net_doping_per_cm3": [1e+18, 1e+19, 1e+20, 1e+21], "seebeck_coefficient_microvolt_per_K": {"300 K": [790, 592, 394, 200], "600 K": [857, 659, 460, 263], "900 K": [894, 696, 497, 299]}, "seebeck_coefficient_with_scattering_by_density_of_states_microvolt_per_K": {"300 K": [756, 558, 361, 178], "600 K": [835, 637, 438, 243], "900 K": [873, 674, 476, 279]}, "seebeck_coefficient_by_axis_microvolt_per_K": {"a": {"300 K": [788, 590, 392, 199], "600 K": [861, 662, 464, 268], "900 K": [901, 703, 505, 307]}, "c": {"300 K": [792, 594, 396, 200], "600 K": [854, 656, 458, 260], "900 K": [888, 690, 491, 293]}}, "conductivity_over_relaxation_time_1e18_per_ohm_m_s": {"300 K": [0.021, 0.21, 2.1, 21], "600 K": [0.019, 0.19, 1.9, 19], "900 K": [0.018, 0.18, 1.8, 18]}, "conductivity_over_relaxation_time_by_axis_1e18_per_ohm_m_s": {"a": {"300 K": [0.013, 0.13, 1.3, 13], "600 K": [0.012, 0.12, 1.2, 12], "900 K": [0.012, 0.12, 1.2, 12]}, "c": {"300 K": [0.036, 0.36, 3.6, 36], "600 K": [0.033, 0.33, 3.3, 33], "900 K": [0.03, 0.3, 3.0, 30]}}, "fermi_level_below_the_valence_band_top_eV": {"300 K": [-0.17, -0.12, -0.05, 0.01], "600 K": [-0.4, -0.28, -0.16, -0.04], "900 K": [-0.64, -0.46, -0.29, -0.1]}, "conductivity_mass_in_electron_masses": {"300 K": [1.3, 1.3, 1.3, 1.4], "600 K": [1.5, 1.5, 1.5, 1.5], "900 K": [1.6, 1.6, 1.6, 1.6]}, "seebeck_mass_in_electron_masses": {"300 K": [10, 10, 10, 9.6], "600 K": [8.3, 8.3, 8.3, 8.1], "900 K": [7.4, 7.4, 7.4, 7.3]}, "highest_power_factor_over_relaxation_time_1e10_W_per_m_K2_s": {"300 K": 83, "600 K": 130, "900 K": 160}, "doping_at_that_power_factor_per_cm3": {"300 K": 1e+21, "600 K": 1e+21, "900 K": 1e+21}, "seebeck_coefficient_at_that_power_factor_microvolt_per_K": {"300 K": 200, "600 K": 263, "900 K": 299}, "gap_of_these_bands_eV": 2.06}, "structure": {"cell": {"a": 3.139, "c": 15.717}, "sites": [["Mg", "3a", 0, 0, 0], ["Cd", "3b", 0, 0, 0.5], ["O", "6c", 0, 0, 0.2604]], "relaxed_in": "r²SCAN", "starting_structure": "a calculated one from the Open Quantum Materials Database"}, "ground_state": {"method": "r²SCAN", "program": "dft", "energy_above_hull_meV_per_atom": 59, "magnetic_order": "none"}, "notes_on_the_results": {"notes": ["The bands have a gap of 2.06 eV, against a gap of 2.06 eV without spin–orbit coupling.", "Within 0.3 eV of their top, the valence bands have maxima at a point near k = (0.18, 0.19, 0.02) (6 valleys), at the zone-boundary point k = (0, 0, 1.5) (one valley, shared by 2 bands, 0.04 eV lower) and at the zone-boundary point k = (0, 0.5, 1) (3 valleys, 0.25 eV lower). Here k is in the reciprocal axes of the conventional cell. Valleys with a barrier of under 15 meV between them count as one.", "The highest power factor is sought among the dopings of 10¹⁷ to 10²¹ per cm³ that give the coefficient the carriers' own sign, and leave the Fermi level within 0.5 eV of the gap. At 300, 600 and 900 K it is still rising at one of those limits."]}, "run_times": {"this_property": ["r²SCAN+SOC single point with band energies, 3 runs (4 atoms, 256 k-points): from 18 s (bands at 221 k-points) to 38 s (bands at 295 k-points) on 4 vCPUs (Intel Xeon), summing to 81 s.", "BoltzTraP2, band interpolation and Boltzmann transport (4 atoms, 6 bands, 574 irreducible k-points): 16 s on 4 vCPUs (AMD EPYC).", "BoltzTraP2, band interpolation and search for valleys (4 atoms, 6 bands, 574 irreducible k-points): 8 s on 4 vCPUs (Intel Xeon).", "Together these used 7.0 vCPU-minutes."]}}